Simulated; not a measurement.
{"formula": "Rb3WH7", "space_group": "Fmm2", "property": "orbital make-up of the electronic states", "method": {"name": "r²SCAN, with Löwdin's projections of the states", "program": "our DFT code", "known_error": "In our tests on 61 crystals, our DFT code and VASP agreed within 0.05 eV on a centre and 1 point on a share nine times in ten, but another choice of orbitals often changes a share by 10 to 60% of itself, and typically moves a centre by 0.1 eV, or by 0.3 for an early metal's d and 0.7 for a metal's p."}, "notes": ["Our DFT code projects the states on free atoms' orbitals, made orthogonal by Löwdin's method, and our own script averages over energy, so counts and shares are approximate.", "A shell's centre is the mean energy of the middle 80% of its filled states, over all its element's atoms, and its marks are the means around their 10% and 90% points. Its count includes its share of the bonds, so a formally empty shell has one too.", "Energies are from the valence-band top, and states are counted down to −12 eV, or −17 for Rb 4p and W 5d. A shell may have gaps between its marks, so its centre is a mean and needn't be a level. Weight in a distant band can pull a mark far out, and the centre too.", "The shares of the highest filled and the lowest empty state are means over any states that are degenerate with them. Those within 0.3 eV can differ, since a flatter band nearby can outweigh that state.", "The rest of the states lies in shells that aren't named, such as most elements' outer s, or in no orbital, as between the atoms. Most metals' empty p shells aren't projected on, so their neighbours' counts and shares take in part of that weight.", "These states are calculated without spin–orbit coupling, which would split Rb 4p and W 5d.", "The remaining notes are on the crystal's structure and ground state.", "The magnetic orders were compared without spin–orbit coupling, which is strong on W, and can change which is lowest.", "r²SCAN can choose the wrong magnetic order, or give one to a crystal that really has none."], "caution": "The crystal's structure or ground state is in some doubt; see the notes after the results.", "structure": {"cell": {"a": 8.974, "b": 9.329, "c": 8.738}, "sites": [["Rb", "4a", 0, 0, 0], ["Rb", "8b", 0.25, 0.25, 0.2327], ["W", "4a", 0, 0, 0.4771], ["H", "4a", 0, 0, 0.6846], ["H", "8c", 0, 0.1991, 0.4762], ["H", "8d", 0.1131, 0, 0.3107], ["H", "8d", 0.1923, 0, 0.5354]], "relaxed_in": "r²SCAN", "starting_structure": "a calculated one from the Alexandria database"}, "values": {"filled_shells": {"Rb 4p": {"electrons_per_atom": 6.0, "centre_eV": -11.41, "lower_mark_eV": -11.9, "upper_mark_eV": -11.1}, "W 5d": {"electrons_per_atom": 4.9, "centre_eV": -1.8, "lower_mark_eV": -3.6, "upper_mark_eV": 0.0}, "H 1s": {"electrons_per_atom": 1.3, "centre_eV": -2.74, "lower_mark_eV": -5.2, "upper_mark_eV": -2.0}}, "shares_within_0.3_eV_of_the_valence_band_top_percent": {"W 5d": 96, "the rest": 4}, "shares_within_0.3_eV_of_the_conduction_band_bottom_percent": {"W 5d": 81, "H 1s": 1, "the rest": 18}, "shares_of_the_highest_filled_state_percent": {"W 5d": 98, "the rest": 2}, "shares_of_the_lowest_empty_state_percent": {"W 5d": 74, "the rest": 26}}, "ground_state": {"method": "r²SCAN", "program": "our DFT code", "energy_above_hull_meV_per_atom": 59, "magnetic_order": "antiferromagnetic"}, "notes_on_the_results": {"notes": ["The highest energy at which Rb 4p holds most of the states is −11.07 eV, and the next band begins 4.85 eV above that.", "The remaining notes are on the crystal's structure and ground state.", "Without a U, the gap in r²SCAN of a compound with moments on an open d shell can be several times too narrow."]}, "run_times": {"this_property": ["Our DFT code, r²SCAN single point with density of states (22 atoms, 48 k-points, 567-point k-mesh for the density of states, spin-polarised): 53 s on 16 vCPUs (AMD EPYC)."]}}